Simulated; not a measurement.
{"material": "amorphous Zr₀.₆Sn₀.₄O₂ on 3C-SiC", "family": "amorphous insulators on silicon, germanium and other cubic channels", "design": {"channel": "3C-SiC", "host": "Zr", "guest": "Sn", "share": 0.4, "nitrogen": 0}, "what": "one periodic stack of amorphous Zr₀.₆Sn₀.₄O₂ and 3C-SiC(001), with two interfaces", "formula": "Sn11Zr16C60O74Si70", "method": "A stack is periodic, with two abrupt interfaces on 3C-SiC(001), and has no native oxide, interlayer, hydrogen or fixed charge. Both of the channel's faces end in Si. The insulator has just enough extra anions to take the electrons of the faces' cut bonds. The insulator was melted and quenched between the faces by the learned potential PET-MAD, with every mass set to 25 u, under restraints that keep the channel whole, its back bonds free of anions, the anions apart and the film unpolarised. Then r²SCAN relaxed it for up to about eight steps at one k-point, with the channel's inner planes held, and lined up the two sides by the potentials at their atoms. The insulator's edges are medians over 6 cells of the glass alone, which PET-MAD quenched and r²SCAN relaxed. They are from PBE0 with 1/ε∞ of exact exchange, in one snapshot of PET-MAD's zero-point and 300 K vibrations. The channel's edges are HSE06's at r²SCAN's lattice, with the valence edge raised as spin–orbit coupling raises r²SCAN's. The code is our DFT code, but for the channel's lattice and spin–orbit shift and the glass's ε∞, which are VASP's.", "check_against_measurements": {"summary": "This method failed its check, against internal photoemission from one group on 12 channels and photoemission from seven groups on silicon. Between channels, a change in the insulator's conduction edge over the channel's valence edge was 0.68 eV off (root mean square), where 0.5 was allowed and predicting no change gives 0.70. A change of insulator was 0.69 eV off for electrons, against 0.64, and 0.87 for holes, against 0.92. Without silica, both were about twice as far off as predicting no change. Against internal photoemission, the conduction edges of insulators other than silica lay 0.5 eV too low on silicon, on average, and 0.5 eV too high on germanium. Barriers for holes were 0.7 eV too high on average, and Al₂O₃'s and HfO₂'s on silicon 0.9 to 2.3 eV too high. Nine of the alloy channels weren't compared, SiGe among them. The channel's gap, which the barrier for electrons subtracts, is unchecked, as are the density, the permittivity and the bonds.", "properties": {}}, "caveats": ["The potential feels no long-range field, and it sets where the ions near the interface end up, and so the interface's dipole. Melting eight pairs again in r²SCAN moved their mean barriers by up to 0.7 eV, and the standard errors leave that out.", "A stack has a gap if r²SCAN gives it over 0.3 eV at its one k-point. The others are averaged in, and the mean is unsound if they are the majority.", "By our own rule, a cell is partly crystallised if its cations' strongest Bragg peak is over half a perfect crystal's. Glassy ones have 0.15 to 0.4 of it, and some lie between.", "The hybrid's gaps of these glasses can miss those of real films by about 2 eV either way. Silica's is 9.9 eV against a measured 8.9 (Afanas'ev and Stesmans, 2000)."], "this_stack": {"electron_barrier_ev": 0.734, "hole_barrier_ev": 1.677, "r2scan_gap_at_one_k_point_ev": 2.052}, "mean_of_all_stacks": {"electron_barrier_ev": 0.637, "hole_barrier_ev": 1.774, "percent_with_a_gap": 80.0}, "partly_crystallised": false, "strongest_bragg_peak_of_the_cations": 0.327, "mean_atom_of_the_channel_faces": {"bonds_to_insulator_anions": 2.0, "bonds_to_insulator_cations": 0.0, "bonds_along_the_face": 0.0, "share_with_under_four_bonds": 0.0}, "largest_force_left_ev_angstrom": 0.996, "quench_ps": 13.8, "structure_from_learned_potential": {"lattice_angstrom": [[8.708, 4.354, 0.0], [-4.354, 8.708, 0.0], [0.0, 0.0, 29.331]], "sites_fractional": [["Si", 0.0268, 0.0276, 0.4524], ["Si", 0.3168, 0.1061, 0.4425], ["Si", 0.1915, 0.4004, 0.4438], ["Si", 0.4765, 0.4939, 0.4415], ["Si", 0.3991, 0.8004, 0.4396], ["Si", 0.6815, 0.8795, 0.4517], ["Si", 0.605, 0.1999, 0.4433], ["Si", 0.9013, 0.3043, 0.4408], ["Si", 0.7631, 0.5801, 0.4455], ["Si", 0.116, 0.7168, 0.4535], ["C", 0.2515, 0.2529, 0.4072], ["C", 0.3536, 0.9539, 0.4057], ["C", 0.4447, 0.6472, 0.4051], ["C", 0.5473, 0.347, 0.407], ["C", 0.657, 0.0425, 0.4116], ["C", 0.7436, 0.7427, 0.411], ["C", 0.8416, 0.4497, 0.4062], ["C", 0.956, 0.1521, 0.4081], ["C", 0.0486, 0.8594, 0.4147], ["C", 0.1413, 0.5571, 0.4112], ["Si", 0.1022, 0.2006, 0.3703], ["Si", 0.1976, 0.9024, 0.372], ["Si", 0.2924, 0.5999, 0.3708], ["Si", 0.3988, 0.2996, 0.3698], ["Si", 0.5049, 0.9999, 0.3708], ["Si", 0.5978, 0.6979, 0.3703], ["Si", 0.6961, 0.3982, 0.3694], ["Si", 0.8043, 0.0965, 0.3725], ["Si", 0.8997, 0.8007, 0.3749], ["Si", 0.9962, 0.504, 0.3719], ["C", 0.15, 0.05, 0.334], ["C", 0.45, 0.15, 0.334], ["C", 0.35, 0.45, 0.334], ["C", 0.65, 0.55, 0.334], ["C", 0.55, 0.85, 0.334], ["C", 0.85, 0.95, 0.334], ["C", 0.75, 0.25, 0.334], ["C", 0.05, 0.35, 0.334], ["C", 0.95, 0.65, 0.334], ["C", 0.25, 0.75, 0.334], ["Si", 0.0, 0.0, 0.2969], ["Si", 0.3, 0.1, 0.2969], ["Si", 0.2, 0.4, 0.2969], ["Si", 0.5, 0.5, 0.2969], ["Si", 0.4, 0.8, 0.2969], ["Si", 0.7, 0.9, 0.2969], ["Si", 0.6, 0.2, 0.2969], ["Si", 0.9, 0.3, 0.2969], ["Si", 0.8, 0.6, 0.2969], ["Si", 0.1, 0.7, 0.2969], ["C", 0.25, 0.25, 0.2598], ["C", 0.35, 0.95, 0.2598], ["C", 0.45, 0.65, 0.2598], ["C", 0.55, 0.35, 0.2598], ["C", 0.65, 0.05, 0.2598], ["C", 0.75, 0.75, 0.2598], ["C", 0.85, 0.45, 0.2598], ["C", 0.95, 0.15, 0.2598], ["C", 0.05, 0.85, 0.2598], ["C", 0.15, 0.55, 0.2598], ["Si", 0.1, 0.2, 0.2227], ["Si", 0.2, 0.9, 0.2227], ["Si", 0.3, 0.6, 0.2227], ["Si", 0.4, 0.3, 0.2227], ["Si", 0.5, 1.0, 0.2227], ["Si", 0.6, 0.7, 0.2227], ["Si", 0.7, 0.4, 0.2227], ["Si", 0.8, 0.1, 0.2227], ["Si", 0.9, 0.8, 0.2227], ["Si", 1.0, 0.5, 0.2227], ["C", 0.15, 0.05, 0.1856], ["C", 0.45, 0.15, 0.1856], ["C", 0.35, 0.45, 0.1856], ["C", 0.65, 0.55, 0.1856], ["C", 0.55, 0.85, 0.1856], ["C", 0.85, 0.95, 0.1856], ["C", 0.75, 0.25, 0.1856], ["C", 0.05, 0.35, 0.1856], ["C", 0.95, 0.65, 0.1856], ["C", 0.25, 0.75, 0.1856], ["Si", 0.0, 0.0, 0.1484], ["Si", 0.3, 0.1, 0.1484], ["Si", 0.2, 0.4, 0.1484], ["Si", 0.5, 0.5, 0.1484], ["Si", 0.4, 0.8, 0.1484], ["Si", 0.7, 0.9, 0.1484], ["Si", 0.6, 0.2, 0.1484], ["Si", 0.9, 0.3, 0.1484], ["Si", 0.8, 0.6, 0.1484], ["Si", 0.1, 0.7, 0.1484], ["C", 0.25, 0.25, 0.1113], ["C", 0.35, 0.95, 0.1113], ["C", 0.45, 0.65, 0.1113], ["C", 0.55, 0.35, 0.1113], ["C", 0.65, 0.05, 0.1113], ["C", 0.75, 0.75, 0.1113], ["C", 0.85, 0.45, 0.1113], ["C", 0.95, 0.15, 0.1113], ["C", 0.05, 0.85, 0.1113], ["C", 0.15, 0.55, 0.1113], ["Si", 0.1028, 0.2031, 0.0732], ["Si", 0.2005, 0.9015, 0.0767], ["Si", 0.301, 0.5989, 0.0738], ["Si", 0.3989, 0.3016, 0.0709], ["Si", 0.4973, 0.0029, 0.0755], ["Si", 0.6025, 0.6986, 0.0746], ["Si", 0.6998, 0.4026, 0.0711], ["Si", 0.7983, 0.1027, 0.0745], ["Si", 0.8989, 0.7994, 0.0761], ["Si", 0.9977, 0.5007, 0.0727], ["C", 0.1519, 0.047, 0.0386], ["C", 0.4432, 0.1457, 0.035], ["C", 0.354, 0.454, 0.0307], ["C", 0.6575, 0.5558, 0.0329], ["C", 0.5492, 0.8524, 0.0415], ["C", 0.8503, 0.9498, 0.0405], ["C", 0.7437, 0.2491, 0.0323], ["C", 0.0523, 0.3518, 0.0329], ["C", 0.9462, 0.6558, 0.0374], ["C", 0.2494, 0.7547, 0.0407], ["Si", 0.0025, 0.9885, 0.0055], ["Si", 0.2957, 0.0754, 0.9974], ["Si", 0.1941, 0.4354, 0.9921], ["Si", 0.5061, 0.5289, 0.9942], ["Si", 0.4003, 0.8038, 0.0063], ["Si", 0.6972, 0.9039, 0.0064], ["Si", 0.5916, 0.1754, 0.9952], ["Si", 0.9041, 0.2782, 0.9983], ["Si", 0.8047, 0.6311, 0.9929], ["Si", 0.0973, 0.7157, 0.005], ["O", 0.1852, 0.8827, 0.6678], ["O", 0.36, 0.9339, 0.9751], ["Zr", 0.5347, 0.17, 0.5945], ["O", 0.2005, 0.2564, 0.8601], ["O", 0.4461, 0.8988, 0.6913], ["O", 0.0374, 0.7811, 0.7307], ["Sn", 0.598, 0.8934, 0.8282], ["O", 0.3976, 0.3692, 0.6895], ["O", 0.2108, 0.3757, 0.941], ["O", 0.3375, 0.446, 0.4699], ["Zr", 0.5089, 0.575, 0.8864], ["Zr", 0.8895, 0.6766, 0.8792], ["O", 0.2797, 0.0255, 0.8658], ["O", 0.8718, 0.598, 0.9438], ["Sn", 0.3098, 0.4649, 0.6297], ["Sn", 0.9818, 0.4373, 0.6255], ["O", 0.8471, 0.5561, 0.4909], ["O", 0.137, 0.9253, 0.7982], ["O", 0.4604, 0.1541, 0.4711], ["O", 0.2969, 0.6265, 0.8905], ["O", 0.2724, 0.7528, 0.47], ["Zr", 0.0655, 0.5992, 0.7615], ["O", 0.938, 0.5369, 0.5677], ["Zr", 0.2366, 0.1188, 0.8011], ["O", 0.8507, 0.9944, 0.6769], ["O", 0.734, 0.3402, 0.8072], ["Sn", 0.7473, 0.5136, 0.5486], ["O", 0.4168, 0.3845, 0.8721], ["O", 0.2758, 0.6399, 0.7322], ["O", 0.922, 0.8431, 0.59], ["Zr", 0.2636, 0.8179, 0.8524], ["O", 0.9061, 0.6487, 0.8083], ["O", 0.783, 0.8546, 0.8648], ["O", 0.1433, 0.3908, 0.663], ["O", 0.9788, 0.2514, 0.5922], ["O", 0.1803, 0.6549, 0.8162], ["O", 0.3641, 0.0882, 0.6274], ["O", 0.3879, 0.8948, 0.7938], ["O", 0.5265, 0.8475, 0.4709], ["O", 0.7328, 0.7748, 0.9751], ["Zr", 0.9774, 0.8365, 0.6648], ["O", 0.5153, 0.2273, 0.9498], ["O", 0.4197, 0.2606, 0.7754], ["O", 0.2588, 0.0757, 0.7323], ["O", 0.698, 0.3192, 0.5529], ["O", 0.4493, 0.3521, 0.5966], ["Zr", 0.6317, 0.5885, 0.6608], ["O", 0.7034, 0.0638, 0.5587], ["O", 0.0113, 0.4391, 0.8657], ["O", 0.1454, 0.5878, 0.9752], ["O", 0.7557, 0.2535, 0.4689], ["O", 0.4266, 0.6382, 0.6415], ["O", 0.0446, 0.3472, 0.4695], ["Sn", 0.0825, 0.6961, 0.569], ["Zr", 0.7033, 0.5787, 0.7877], ["O", 0.597, 0.5239, 0.7263], ["O", 0.0433, 0.8276, 0.8744], ["O", 0.2332, 0.1344, 0.9499], ["Sn", 0.8608, 0.1849, 0.5448], ["O", 0.0505, 0.8536, 0.9761], ["O", 0.5667, 0.4813, 0.9458], ["Sn", 0.6538, 0.9566, 0.6825], ["O", 0.7517, 0.032, 0.802], ["Sn", 0.6104, 0.1865, 0.793], ["O", 0.042, 0.721, 0.5019], ["O", 0.6565, 0.769, 0.7782], ["O", 0.6503, 0.6668, 0.5769], ["O", 0.1835, 0.0602, 0.4719], ["O", 0.6096, 0.5419, 0.4715], ["O", 0.9399, 0.1405, 0.8709], ["Zr", 0.4104, 0.161, 0.6947], ["O", 0.7656, 0.8559, 0.4981], ["O", 0.0302, 0.1537, 0.7892], ["O", 0.4903, 0.5461, 0.8083], ["O", 0.4808, 0.79, 0.8723], ["O", 0.9603, 0.1236, 0.9752], ["O", 0.7022, 0.5884, 0.8607], ["Zr", 0.9397, 0.9722, 0.8321], ["O", 0.6601, 0.0343, 0.9751], ["O", 0.7324, 0.7563, 0.675], ["O", 0.2434, 0.825, 0.5748], ["Sn", 0.3603, 0.8609, 0.6276], ["O", 0.9206, 0.4495, 0.7542], ["O", 0.9395, 0.0586, 0.4983], ["Zr", 0.9439, 0.3266, 0.8083], ["Sn", 0.2207, 0.4701, 0.8542], ["O", 0.4426, 0.6758, 0.9747], ["O", 0.774, 0.4632, 0.6376], ["Zr", 0.3901, 0.1919, 0.8969], ["O", 0.0219, 0.646, 0.6426], ["O", 0.9038, 0.3459, 0.9487], ["O", 0.5316, 0.0993, 0.85], ["O", 0.6055, 0.1589, 0.6554], ["O", 0.1896, 0.414, 0.7852], ["O", 0.568, 0.9132, 0.6099], ["Sn", 0.7287, 0.8576, 0.5661], ["Zr", 0.3918, 0.4763, 0.7529], ["O", 0.1929, 0.5228, 0.5786], ["Zr", 0.0545, 0.242, 0.9159], ["Zr", 0.2538, 0.8569, 0.736], ["O", 0.5771, 0.0854, 0.7345]]}, "structure_after_r2scan": {"lattice_angstrom": [[8.708, 4.354, 0.0], [-4.354, 8.708, 0.0], [0.0, 0.0, 29.331]], "sites_fractional": [["Si", 0.0313, 0.0254, 0.4516], ["Si", 0.3192, 0.1057, 0.4421], ["Si", 0.1925, 0.3991, 0.4431], ["Si", 0.477, 0.4935, 0.4411], ["Si", 0.4009, 0.8001, 0.4395], ["Si", 0.6825, 0.8797, 0.4522], ["Si", 0.6055, 0.2001, 0.4424], ["Si", 0.9003, 0.3023, 0.4417], ["Si", 0.7639, 0.576, 0.4494], ["Si", 0.12, 0.7126, 0.4506], ["C", 0.2521, 0.2519, 0.407], ["C", 0.3548, 0.9533, 0.4056], ["C", 0.4449, 0.6473, 0.405], ["C", 0.5465, 0.3471, 0.4065], ["C", 0.6573, 0.0412, 0.4114], ["C", 0.7465, 0.7406, 0.413], ["C", 0.8432, 0.4506, 0.4078], ["C", 0.9566, 0.1506, 0.4087], ["C", 0.0503, 0.8582, 0.4145], ["C", 0.1436, 0.5558, 0.4102], ["Si", 0.1021, 0.2003, 0.3705], ["Si", 0.1992, 0.9025, 0.3718], ["Si", 0.2942, 0.5999, 0.3704], ["Si", 0.3991, 0.2996, 0.3697], ["Si", 0.5057, 0.9995, 0.3708], ["Si", 0.5996, 0.6975, 0.3712], ["Si", 0.6973, 0.3992, 0.3702], ["Si", 0.8043, 0.0962, 0.3727], ["Si", 0.8995, 0.7997, 0.3753], ["Si", 0.9959, 0.5036, 0.3721], ["C", 0.15, 0.05, 0.334], ["C", 0.45, 0.15, 0.334], ["C", 0.35, 0.45, 0.334], ["C", 0.65, 0.55, 0.334], ["C", 0.55, 0.85, 0.334], ["C", 0.85, 0.95, 0.334], ["C", 0.75, 0.25, 0.334], ["C", 0.05, 0.35, 0.334], ["C", 0.95, 0.65, 0.334], ["C", 0.25, 0.75, 0.334], ["Si", 0.0, 0.0, 0.2969], ["Si", 0.3, 0.1, 0.2969], ["Si", 0.2, 0.4, 0.2969], ["Si", 0.5, 0.5, 0.2969], ["Si", 0.4, 0.8, 0.2969], ["Si", 0.7, 0.9, 0.2969], ["Si", 0.6, 0.2, 0.2969], ["Si", 0.9, 0.3, 0.2969], ["Si", 0.8, 0.6, 0.2969], ["Si", 0.1, 0.7, 0.2969], ["C", 0.25, 0.25, 0.2598], ["C", 0.35, 0.95, 0.2598], ["C", 0.45, 0.65, 0.2598], ["C", 0.55, 0.35, 0.2598], ["C", 0.65, 0.05, 0.2598], ["C", 0.75, 0.75, 0.2598], ["C", 0.85, 0.45, 0.2598], ["C", 0.95, 0.15, 0.2598], ["C", 0.05, 0.85, 0.2598], ["C", 0.15, 0.55, 0.2598], ["Si", 0.1, 0.2, 0.2227], ["Si", 0.2, 0.9, 0.2227], ["Si", 0.3, 0.6, 0.2227], ["Si", 0.4, 0.3, 0.2227], ["Si", 0.5, 1.0, 0.2227], ["Si", 0.6, 0.7, 0.2227], ["Si", 0.7, 0.4, 0.2227], ["Si", 0.8, 0.1, 0.2227], ["Si", 0.9, 0.8, 0.2227], ["Si", 1.0, 0.5, 0.2227], ["C", 0.15, 0.05, 0.1856], ["C", 0.45, 0.15, 0.1856], ["C", 0.35, 0.45, 0.1856], ["C", 0.65, 0.55, 0.1856], ["C", 0.55, 0.85, 0.1856], ["C", 0.85, 0.95, 0.1856], ["C", 0.75, 0.25, 0.1856], ["C", 0.05, 0.35, 0.1856], ["C", 0.95, 0.65, 0.1856], ["C", 0.25, 0.75, 0.1856], ["Si", 0.0, 0.0, 0.1484], ["Si", 0.3, 0.1, 0.1484], ["Si", 0.2, 0.4, 0.1484], ["Si", 0.5, 0.5, 0.1484], ["Si", 0.4, 0.8, 0.1484], ["Si", 0.7, 0.9, 0.1484], ["Si", 0.6, 0.2, 0.1484], ["Si", 0.9, 0.3, 0.1484], ["Si", 0.8, 0.6, 0.1484], ["Si", 0.1, 0.7, 0.1484], ["C", 0.25, 0.25, 0.1113], ["C", 0.35, 0.95, 0.1113], ["C", 0.45, 0.65, 0.1113], ["C", 0.55, 0.35, 0.1113], ["C", 0.65, 0.05, 0.1113], ["C", 0.75, 0.75, 0.1113], ["C", 0.85, 0.45, 0.1113], ["C", 0.95, 0.15, 0.1113], ["C", 0.05, 0.85, 0.1113], ["C", 0.15, 0.55, 0.1113], ["Si", 0.1026, 0.2028, 0.0732], ["Si", 0.2009, 0.9012, 0.0766], ["Si", 0.301, 0.599, 0.074], ["Si", 0.3992, 0.301, 0.0712], ["Si", 0.4974, 0.0022, 0.0754], ["Si", 0.6029, 0.6984, 0.0747], ["Si", 0.7, 0.402, 0.0713], ["Si", 0.7987, 0.1022, 0.0744], ["Si", 0.899, 0.799, 0.0759], ["Si", 0.9979, 0.5006, 0.0728], ["C", 0.1528, 0.0469, 0.0386], ["C", 0.4434, 0.1458, 0.0348], ["C", 0.3543, 0.4537, 0.0317], ["C", 0.6581, 0.5548, 0.0331], ["C", 0.5499, 0.8515, 0.0416], ["C", 0.8506, 0.9492, 0.0404], ["C", 0.7443, 0.2492, 0.0323], ["C", 0.0516, 0.3523, 0.0333], ["C", 0.9468, 0.655, 0.0371], ["C", 0.2499, 0.7542, 0.0408], ["Si", 0.0031, 0.9883, 0.0058], ["Si", 0.2966, 0.0737, 0.9972], ["Si", 0.1952, 0.4337, 0.9939], ["Si", 0.5055, 0.5273, 0.9955], ["Si", 0.4013, 0.802, 0.0067], ["Si", 0.6979, 0.9024, 0.0065], ["Si", 0.5931, 0.1747, 0.9956], ["Si", 0.9043, 0.279, 0.9981], ["Si", 0.8052, 0.6303, 0.993], ["Si", 0.0986, 0.7145, 0.005], ["O", 0.2108, 0.8581, 0.6679], ["O", 0.3619, 0.9318, 0.9755], ["Zr", 0.5841, 0.1297, 0.6002], ["O", 0.2121, 0.253, 0.8616], ["O", 0.4714, 0.8774, 0.6922], ["O", 0.0666, 0.7689, 0.7336], ["Sn", 0.6132, 0.8848, 0.828], ["O", 0.4396, 0.3384, 0.6911], ["O", 0.2157, 0.3683, 0.944], ["O", 0.3368, 0.4467, 0.4696], ["Zr", 0.5215, 0.5645, 0.8868], ["Zr", 0.9098, 0.6359, 0.8769], ["O", 0.2976, 0.0175, 0.8611], ["O", 0.87, 0.5974, 0.9428], ["Sn", 0.3512, 0.4347, 0.6304], ["Sn", 0.0241, 0.4243, 0.6301], ["O", 0.8401, 0.5491, 0.497], ["O", 0.1527, 0.9206, 0.7984], ["O", 0.4616, 0.1539, 0.4702], ["O", 0.3069, 0.6156, 0.8861], ["O", 0.2725, 0.7542, 0.4696], ["Zr", 0.098, 0.571, 0.7443], ["O", 0.9725, 0.5156, 0.5705], ["Zr", 0.2356, 0.1202, 0.8009], ["O", 0.8784, 0.9526, 0.6979], ["O", 0.7452, 0.3423, 0.7973], ["Sn", 0.7784, 0.476, 0.5569], ["O", 0.4296, 0.3776, 0.871], ["O", 0.3022, 0.6126, 0.7256], ["O", 0.9499, 0.8032, 0.592], ["Zr", 0.2765, 0.8038, 0.8491], ["O", 0.9178, 0.577, 0.8001], ["O", 0.8022, 0.815, 0.8544], ["O", 0.1867, 0.3808, 0.6691], ["O", 0.0335, 0.2356, 0.599], ["O", 0.201, 0.6409, 0.8067], ["O", 0.3909, 0.0697, 0.6301], ["O", 0.4105, 0.8558, 0.7932], ["O", 0.5282, 0.8449, 0.4709], ["O", 0.7335, 0.7733, 0.9753], ["Zr", 0.9979, 0.8142, 0.6661], ["O", 0.5195, 0.2267, 0.9495], ["O", 0.4324, 0.2538, 0.7815], ["O", 0.2818, 0.0572, 0.7348], ["O", 0.7438, 0.2751, 0.5557], ["O", 0.4975, 0.323, 0.6003], ["Zr", 0.6582, 0.5694, 0.6568], ["O", 0.7791, 0.0291, 0.5834], ["O", 0.0236, 0.4325, 0.8649], ["O", 0.1458, 0.5852, 0.9753], ["O", 0.752, 0.2529, 0.4669], ["O", 0.4587, 0.6141, 0.6401], ["O", 0.047, 0.3471, 0.4695], ["Sn", 0.1076, 0.6771, 0.5629], ["Zr", 0.7075, 0.5773, 0.7859], ["O", 0.6196, 0.5183, 0.7249], ["O", 0.0565, 0.7898, 0.87], ["O", 0.2385, 0.1266, 0.9478], ["Sn", 0.9132, 0.1538, 0.555], ["O", 0.0508, 0.8529, 0.9765], ["O", 0.5685, 0.4792, 0.9471], ["Sn", 0.6826, 0.9114, 0.7082], ["O", 0.7662, 0.0303, 0.8085], ["Sn", 0.6221, 0.1823, 0.7993], ["O", 0.0457, 0.7, 0.4991], ["O", 0.6806, 0.7825, 0.7682], ["O", 0.68, 0.6389, 0.5804], ["O", 0.1867, 0.0601, 0.4719], ["O", 0.6079, 0.5397, 0.4712], ["O", 0.9742, 0.0909, 0.8813], ["Zr", 0.4393, 0.1292, 0.6953], ["O", 0.7641, 0.8669, 0.5002], ["O", 0.0303, 0.1514, 0.7949], ["O", 0.5054, 0.5428, 0.8052], ["O", 0.4995, 0.7785, 0.8724], ["O", 0.964, 0.1259, 0.9766], ["O", 0.7136, 0.5661, 0.8588], ["Zr", 0.9572, 0.9552, 0.8338], ["O", 0.6602, 0.0328, 0.9756], ["O", 0.7463, 0.7455, 0.6684], ["O", 0.2592, 0.8065, 0.5746], ["Sn", 0.3835, 0.8479, 0.6257], ["O", 0.9627, 0.4134, 0.7352], ["O", 0.9483, 0.0517, 0.4992], ["Zr", 0.9556, 0.3435, 0.7964], ["Sn", 0.2328, 0.4625, 0.8487], ["O", 0.4417, 0.6731, 0.9753], ["O", 0.7999, 0.4375, 0.6322], ["Zr", 0.3962, 0.184, 0.8974], ["O", 0.0277, 0.6133, 0.6601], ["O", 0.904, 0.3433, 0.9477], ["O", 0.5504, 0.0875, 0.855], ["O", 0.6351, 0.1039, 0.663], ["O", 0.1987, 0.3918, 0.7825], ["O", 0.5587, 0.903, 0.5894], ["Sn", 0.7485, 0.8305, 0.5669], ["Zr", 0.4169, 0.4561, 0.7498], ["O", 0.2131, 0.5109, 0.5879], ["Zr", 0.0605, 0.2414, 0.9162], ["Zr", 0.2746, 0.8401, 0.7376], ["O", 0.5844, 0.0615, 0.7452]]}, "definitions": "The barrier for holes is the channel's valence edge less the insulator's, and that for electrons is the insulator's conduction edge less the channel's. By our own rule, the glass's valence edge passes over one filled level for every 20 anions, which in oxides usually puts it 0.2 to 0.7 eV under the highest, and with nitrogen can put it further. Its conduction edge passes over up to as many empty levels that are spread over fewer than ten atoms.", "run_times": ["r²SCAN and HSE06 on the channel's crystal in our DFT code (8 atoms): 9 s on 16 vCPUs (AMD EPYC).", "melt, quench and vibrations of the glass with PET-MAD, 6 runs (105 atoms): 2,635 to 2,782 s each on 4 vCPUs (AMD EPYC).", "r²SCAN relaxation of the glass in our DFT code, 6 runs (105 atoms): 156 to 496 s each on 16 vCPUs (AMD EPYC, Intel Xeon).", "levels of the glass in our DFT code, once with HSE06 and twice with dielectric-dependent PBE0, 6 runs (105 atoms): 268 to 823 s each on 16 vCPUs (AMD EPYC, Intel Xeon).", "melt and quench of the insulator on the channel with PET-MAD, 10 runs (231 atoms): 689 to 1,535 s each on 16 vCPUs (AMD EPYC, Intel Xeon).", "r²SCAN relaxation of the stack in our DFT code, 10 runs (231 atoms): 81 to 292 s each on 16 vCPUs (AMD EPYC, Intel Xeon)."]}